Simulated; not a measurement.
{"formula": "AgAl", "space_group": "Pmmn", "property": "electric field gradients and quadrupole couplings", "method": {"name": "r²SCAN", "program": "dft", "known_error": "In our tests on 74 crystals, 83 quadrupole couplings of various elements lay typically 10% from the measured ones, and within 25% four times in five, though small ones can be far off."}, "notes": ["The gradients are for atoms at rest. Vzz is the tensor's principal value of largest size. A coupling is the size of eQVzz/h, for the isotope's tabulated quadrupole moment Q (Stone, IAEA, INDC(NDS)-0833, 2021)."], "caution": "Some of these results are doubtful; see the notes after them.", "structure": {"origin_choice": 2, "cell": {"a": 3.05, "b": 3.919, "c": 5.473}, "sites": [["Ag", "2a", 0.25, 0.25, 0.1409], ["Al", "2a", 0.25, 0.25, 0.6334]], "relaxed_in": "r²SCAN", "starting_structure": "a guess, made by putting other elements into another crystal's structure, and relaxing or resizing it with learned potentials"}, "values": {"sites": {"Ag": {"Vzz_1e21_V_per_m2": -2.81, "asymmetry": 0.21}, "Al": {"Vzz_1e21_V_per_m2": -1.3, "asymmetry": 0.81, "Vzz_axis": "along c (towards a neighbouring Ag)", "isotope": "27Al", "quadrupole_coupling_size_MHz": 4.6, "highest_NQR_line_MHz": 1.25}}}, "ground_state": {"method": "r²SCAN", "program": "dft", "energy_above_hull_meV_per_atom": 0, "magnetic_order": "none"}, "notes_on_the_results": {"notes": ["By Löwdin's projections, Al's p orbital along the axis of Vzz holds 0.94 electrons, and the two across it 0.76 each on average. These counts move charge from anions to cations, so they compare only between sites with like neighbours, and to about 0.03 electron. In our tests an imbalance of under 0.2 electron followed the gradient poorly.", "At Ag, a coarser mesh of k-points may change the gradient by up to a quarter, or by 0.04 × 10²¹ V/m² where it is small.", "Where the asymmetry is near 1, Vzz's sign and axis say little."]}, "run_times": {"this_property": ["r²SCAN single point with electric field gradients, 2 runs (4 atoms): 8 s (5,940 k-points) and 16 s (15,288 k-points) on 16 vCPUs (AMD EPYC).", "r²SCAN single point (4 atoms, 3,168 k-points): 19 s on 4 vCPUs (AMD EPYC).", "Together these used 7.7 vCPU-minutes."]}}